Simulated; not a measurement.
{"property": "capture of carriers at a defect's level", "host": "4H-SiC", "formula": "SiC", "space_group": "P6_3mc", "defect": "vanadium (V, which isn't a vacancy) on a site of Si next to an interstitial H", "symbol": "V_Si–H_i", "level": "(0/-1)", "lies_on": "the hexagonal site of Si", "method": "Every value is calculated by DFT, and not measured, in our plane-wave PAW DFT code. Each is under its method's name: the screened hybrid HSE06; DD-r²SCAN, which is r²SCAN with a share of 1/ε∞ = 0.151 of unscreened exact exchange; the middle-range hybrid HISS; or plain r²SCAN, whose gap is too narrow. The cell has 160 sites, on r²SCAN's lattice, with a shifted 2×2×2 k-mesh and smooth cutoffs centred on 480 eV (HSE06 and HISS) and 510 eV (DD-r²SCAN and r²SCAN). Each charge's start came from a search of many sites, shapes and spins in r²SCAN and HSE06, on an earlier build. HSE06 relaxed those starts. To find two states that a downhill path joins, one charge's structure is then given the other charge and relaxed. Each method relaxed both states at those spins, and followed each along the line through the minima, with closed shells kept unpolarised. Lower electronic states were searched for at both minima's structures, and not at the other points. The points take a looser SCF tolerance than the default, which moved a test's energy by under 0.2 meV. Where the carrier leaves its orbital on the defect, the difference of the two curves is extended as a straight line. Levels have Kumagai and Oba's correction (Phys. Rev. B 89, 195205), and count from that method's own band edges. The ions beyond the cell are added, as a second vibration that a point charge displaces, to the relaxation energies, Huang–Rhys factors, light, barriers and cross-sections. Cross-sections follow Alkauskas, Yan and Van de Walle (Phys. Rev. B 90, 075202), on each method's anharmonic curves. All take HSE06's electron–phonon coupling with the bands within 26 meV of the edge, uncorrected for the cell's charge, and a point charge's Sommerfeld factor at HSE06's harmonic mean mass. That analysis is by our own code. There is no spin–orbit coupling, dispersion term, vibrational entropy or narrowing of the gap by vibrations.", "lab_check": {"result": "This kind missed most of the marks that were set before it was compared with measurements. Only its levels passed. The figures are HSE06's, mostly for Si, Ge and GaN, and no gate oxide or silicon nitride was checked.", "levels": "Passed in HSE06 and DD-r²SCAN, and missed in the other two. 55 of 57 were found, and missed by 0.13 eV on average (10% of the gap), and by up to 0.67. DD-r²SCAN's missed by 0.13, HISS's by 0.18 and r²SCAN's by 0.28. Differences within a host missed by 0.14 eV, which is 90% of their mean size, though those over 0.2 eV had the right sign in 93% of pairs. The only three in oxides (Ga₂O₃ and ZnO) were all about 0.4 eV too shallow (34 to 71% of their depth). HSE06's gaps of GaN and AlN are 8% too narrow, and the other hybrids' 5 to 16% too wide. Oxides' gaps may be further off.", "relaxation_energies": "Missed. 20 were too large by 0.17 eV on average (53% of the measured mean), as an offset and not a factor, and the other hybrids' were larger still. In GaN about 0.07 eV of that comes from how the measured ones are defined. Changes within a host were good to 28%, and those over 0.1 eV had the right sign in 96% of pairs. Ten phonon energies were 37% too low, largely as they leave out the ions beyond the cell.", "light": "Missed. All 16 energies were too low, by 0.45 eV on average (17%; DD-r²SCAN's missed by 12% and HISS's by 11%) and by up to 1.3 in ZnO, though changes over 0.2 eV within a host all had the right sign. Ten widths in GaN were within 11% on average, but their order was unreliable.", "cross_sections": "Missed badly. 30 of 44 got a value. The 16 that release under three times their relaxation energy were off by a median factor of 10, and by up to 10⁵. The other 14 were off by a median factor of about 6,000, and by up to 10¹⁰ or more, nearly all too low, as were all 7 at attractive centres.", "barriers": "Missed. The cross-sections' own had a value for only 11, which missed by 0.02 eV on average, or as much as their size. Of the 16 classical barriers on the curves, 8 were under 0.1 eV, and the rest were 0.12 to 2.3 eV. So a high barrier or a small cross-section here doesn't show that the real capture is slow."}, "known_error": "A random sample, of 69 levels of 25 defects, was repeated in HSE06 in a cell about twice as large, at one k-point. In gaps over 2 eV the levels moved by 0.3% of the gap on average, the relaxation energies by 1.5% of their mean and the barriers by 5% of theirs. In narrower gaps those were 1.3%, 7% and 27%, the last mostly in a few cases. Cross-sections typically moved under twofold, but at worst by over 10⁵ (in Ge). By the later, fuller set of those repeats, about one in nine distances between the minima, and one in seven Huang–Rhys factors, moved by 10% or more. Searching 26 crossings in all coordinates changed their barriers by about 20% of their mean, and lowered 5 by over 0.1 eV. In a small cell, VASP's HSE06 repeated 172 sums of the two relaxation energies to 0.3% of their mean in the wider gaps, and to 0.5% in the narrower. In one more it ended in another electronic state, and was 55% higher. A barrier that rests on an extended curve is rough. Searching 61 defects again, with three times the random moves, found a lower state at 7 of their 183 stable charges (4%).", "definitions": "Q is the mass-weighted distance along the straight line from the higher charge's minimum (x = 0) to the lower's (x = 1). A charge's relaxation energy is its energy at the other's structure above its own minimum. Its phonon energy is from the cell's curvature along Q about that minimum, and its Huang–Rhys factor counts the phonons in its relaxation. A barrier on the curves is the least classical energy at which the two states meet, with the carrier at its band's edge. Tunnelling or a crossing off the line can make a real activation energy far lower, and a repulsive centre's field adds to it. Marcus's is (released − λ)²/4λ, for the mean relaxation energy λ, where the two are within twofold. A capture is inverted if it releases more than the final charge's relaxation energy. Light's energies are vertical ones, between the level and that band's edge. They're given where they lie in the gap and both charges keep the carrier on the defect, and don't show that it glows. A width is at half height, for a Gaussian. It takes one vibration along the line for all those in the cell, and so is narrower than they would give wherever soft and stiff ones both take part. A cross-section is for direct capture by many phonons alone, into one final structure, and is the coefficient over √(3kT/m), with the density-of-states mass. It leaves out capture through excited or hydrogen-like states, other vibrations, Auger capture and light, so a real one can be far larger. The carrier is taken to be in its band, though many oxides trap holes by themselves. A host's atom between the sites, with an empty site beside it, has sometimes just swung aside by about 1 Å, with its bonds whole. A small v is a vacancy.", "notes_with_values_in_HSE06_unless_they_name_another_method": ["Some of these results are doubtful; see the notes after them."], "band_gap_eV": {"HSE06": 3.14, "DD-r²SCAN": 3.5, "HISS": 3.68, "r²SCAN": 2.61}, "level_above_valence_band_eV": {"HSE06": 1.99, "DD-r²SCAN": 2.14, "HISS": 2.53, "r²SCAN": 1.44}, "distance_between_the_minima_u½Å": {"HSE06": 2.96, "DD-r²SCAN": 2.98, "HISS": 3.04, "r²SCAN": 2.94}, "longest_move_of_an_atom_Å": {"HSE06": 1.54, "DD-r²SCAN": 1.55, "HISS": 1.54, "r²SCAN": 1.54}, "part_of_each_relaxation_energy_from_ions_beyond_the_cell_eV": 0.09, "states": [{"charge": 0, "net_spin_μB": 2, "structure_in_HSE06": "One V lies on a 4-fold site of Si, with 1 H at 1.69 Å and 4 C at 1.96 to 2.22 Å. One H lies between the sites, with 1 C at 1.12 Å. Those two atoms are 1.69 Å apart.", "relaxation_energy_eV": {"HSE06": 1.69, "DD-r²SCAN": 1.73, "HISS": 2.16, "r²SCAN": 1.34}, "phonon_energy_meV": {"HSE06": 86, "DD-r²SCAN": 86, "HISS": 89, "r²SCAN": 83}, "Huang_Rhys_factor": {"HSE06": 19.0, "DD-r²SCAN": 20.0, "HISS": 24.0, "r²SCAN": 16.0}}, {"charge": -1, "net_spin_μB": 1, "structure_in_HSE06": "One V lies on a 4-fold site of Si, with 1 H at 1.66 Å and 4 C at 1.97 to 2.07 Å. One H lies between the sites, with 1 V at 1.66 Å, 3 Si at 1.86 to 1.92 Å and 3 C at 2.21 to 2.23 Å. Those two atoms are 1.66 Å apart.", "relaxation_is_a_rough_one_from_an_extended_curve_in": "r²SCAN", "relaxation_energy_eV": {"HSE06": 1.45, "DD-r²SCAN": 1.49, "HISS": 1.34, "r²SCAN": 1.53}, "phonon_energy_meV": {"HSE06": 91, "DD-r²SCAN": 92, "HISS": 90, "r²SCAN": 92}, "Huang_Rhys_factor": {"HSE06": 16.0, "DD-r²SCAN": 16.0, "HISS": 15.0, "r²SCAN": 16.0}}], "electron_capture": {"reaction": "V_Si–H_i(0) + e⁻ → V_Si–H_i(-1)", "centre": "neutral", "energy_released_eV": {"HSE06": 1.16, "DD-r²SCAN": 1.36, "HISS": 1.15, "r²SCAN": 1.17}, "barrier_on_the_curves_eV": {"DD-r²SCAN": 0.03, "HISS": 0.06}, "Marcus's_barrier_eV": {"HSE06": 0.03, "DD-r²SCAN": 0.01, "HISS": 0.05, "r²SCAN": 0.01}, "absorbed_light_that_frees_the_carrier_eV": {"HSE06": 2.85, "DD-r²SCAN": 3.1, "HISS": 3.31, "r²SCAN": 2.51}, "direct_multiphonon_cross_section_at_300_K_cm²": {"HSE06": 8.2e-16, "DD-r²SCAN": 4e-14, "HISS": 1.7e-14, "r²SCAN": 4.2e-16}, "its_range_among_the_hybrids_in_decades": 1.7, "in_HSE06": {"coupling_eV_per_u½Å": 0.047, "coupling_taken_at": "V_Si–H_i(-1)", "Sommerfeld_factor_at_300_K": 1.0, "coefficient_at_300_K_cm³_per_s": 1.6e-08, "cross_section_cm²": {"150 K": 9.6e-17, "450 K": 2.1e-15}, "its_activation_energy_near_300_K_eV": 0.08}}, "hole_capture": {"reaction": "V_Si–H_i(-1) + h⁺ → V_Si–H_i(0)", "centre": "attractive", "energy_released_eV": {"HSE06": 1.99, "DD-r²SCAN": 2.14, "HISS": 2.53, "r²SCAN": 1.44}, "barrier_on_the_curves_eV": {"HSE06": "not found, as the level stops moving", "DD-r²SCAN": "not found, as the level stops moving", "HISS": "not found, as the level stops moving", "r²SCAN": 0.03}, "Marcus's_barrier_eV": {"HSE06": 0.03, "DD-r²SCAN": 0.04, "HISS": 0.09, "r²SCAN": 0.0}, "emitted_light_eV": {"HSE06": 0.29, "DD-r²SCAN": 0.41, "HISS": 0.37, "r²SCAN": 0.1}, "no_cross_section": "No usable electron–phonon coupling was obtained."}, "agreement_between_methods": {"the_level_lies": {"in the gap's upper half": "HSE06, DD-r²SCAN, HISS and r²SCAN"}, "the_electron's_capture_is": {"not inverted": "HSE06, DD-r²SCAN, HISS and r²SCAN"}, "the_hole's_capture_is": {"inverted": "HSE06, DD-r²SCAN, HISS and r²SCAN"}, "range_of_λ_among_the_hybrids_as_percent_of_its_mean": 11}, "atoms_in_HSE06": {"orbital_that_takes_the_carrier": "By Löwdin's projections at x = 0.5 and one k-point, which can make like atoms differ, it has 28% on V1 (mostly d), 16% on C1 (mostly p), 15% on H1 (mostly s) and 7% on C3 (mostly p), and 4% on the half of the atoms that is furthest from the defect.", "bonds_and_near_distances_that_change_most_Å_from_0_to_-1": ["C1–H1 1.124 → 2.215", "C1–V1 2.224 → 1.966", "C3–V1 1.971 → 2.074", "C5–Si1 1.851 → 1.924", "Si3–C1 1.912 → 1.846", "Si2–C1 1.887 → 1.847"], "columns": "atom | place at x = 0, in Å from the defect's middle | move to x = 1, in Å | moments at x = 0 and 1, in μB | Bader charges likewise", "nearest_atoms": ["H1 | 0.40 -0.58 -0.47 | -0.73 0.98 -0.94 | 0.03 0.00 | 0.00 -0.55", "V1 | -0.40 0.58 0.47 | 0.08 -0.17 -0.22 | 1.70 0.94 | 1.50 1.66", "C1 | -0.26 -1.48 -0.36 | -0.07 -0.01 0.10 | 0.04 -0.01 | -2.19 -2.58", "C2 | -2.00 1.39 -0.32 | 0.03 -0.01 0.03 | 0.00 0.00 | -2.64 -2.59", "C3 | -0.34 0.42 2.43 | 0.01 -0.01 -0.11 | 0.01 0.01 | -2.66 -2.69", "C4 | 1.29 1.35 -0.30 | 0.03 0.04 0.02 | 0.01 0.00 | -2.63 -2.59", "Si1 | -0.33 -1.41 -2.26 | 0.00 0.10 0.12 | 0.01 0.00 | 2.88 2.87", "Si2 | 1.26 -2.33 0.37 | -0.04 0.06 0.01 | 0.01 0.00 | 2.86 2.86", "Si3 | -1.86 -2.21 0.37 | -0.02 -0.05 0.01 | 0.03 0.00 | 2.85 2.86", "C5 | -0.33 -3.17 -2.83 | 0.00 0.05 0.04 | 0.00 0.00 | -2.87 -2.85"]}, "curves_in_HSE06": {"columns": "x | Q in u½Å | the cell's energy in eV above its own minimum, of V_Si–H_i(0) | of V_Si–H_i(-1). Brackets mark a point that the curve leaves out, as one charge's electrons are changing their state there or before it, and a dash one that wasn't obtained.", "points": ["-0.59 | -1.73 | 2.737 | –", "-0.47 | -1.39 | 1.546 | –", "-0.29 | -0.85 | 0.551 | –", "-0.13 | -0.37 | 0.122 | (1.566)", "0.00 | 0.00 | 0.000 | 1.358", "0.10 | 0.30 | 0.088 | 1.266", "0.20 | 0.59 | 0.347 | 1.239", "0.30 | 0.89 | 0.723 | 1.237", "0.40 | 1.18 | 1.123 | 1.202", "0.50 | 1.48 | 1.445 | 1.081", "0.60 | 1.77 | 1.629 | 0.858", "0.70 | 2.07 | 1.682 | 0.572", "0.80 | 2.36 | 1.652 | 0.291", "0.90 | 2.66 | 1.603 | 0.081", "1.00 | 2.96 | 1.602 | 0.000", "1.13 | 3.35 | 1.766 | 0.177", "1.24 | 3.68 | 2.099 | 0.629", "1.35 | 4.00 | 2.704 | 1.441", "1.46 | 4.30 | (3.668) | 2.659"]}, "host_crystal": {"primitive_cell_Å": ["3.0779 0.0000 0.0000", "-1.5390 2.6655 0.0000", "0.0000 0.0000 10.0772"], "supercell_matrix": [[0, 4, 0], [2, -1, -1], [-5, -2, 0]], "nearest_image_Å": 12.3, "means_over_directions_in_r²SCAN": {"optical_permittivity": 6.64, "static_permittivity": 10.0, "mean_longitudinal_optical_phonon_meV": 121}, "masses_of_one_band_and_valley_in_HSE06": {"electron": {"density_of_states": 0.35, "harmonic_mean": 0.34}, "hole": {"density_of_states": 1.6, "harmonic_mean": 0.68}}}, "notes_on_the_results": {"notes_with_values_in_HSE06_unless_they_name_another_method": ["This V_Si–H_i(0) lies 0.31 eV above the lowest that was found at that charge, which lies on the quasi-cubic site of Si. The level between the two charges' lowest states, which needs a change of site, is at 2.30 eV from the valence band's edge.", "At the other charge's structure V_Si–H_i(0) has a lower electronic state than the one whose values are given: by 1.02 eV in r²SCAN (net spin 0 μB).", "At the other charge's structure V_Si–H_i(-1) has a lower electronic state than the one whose values are given: by 0.19 eV in HSE06 (net spin 3 μB), 0.22 eV in DD-r²SCAN (net spin 3 μB) and 0.31 eV in HISS (net spin 3 μB).", "In HSE06, DD-r²SCAN and HISS the level stops moving along the line before it reaches the valence band. An excited state, which an extended curve may follow, or other motions could still take it there, so this doesn't show that holes are captured slowly.", "In HSE06, DD-r²SCAN and HISS the carrier moves to other atoms on the way to the valence band, and the curves follow it. Its first orbital might still reach the band.", "In HSE06, DD-r²SCAN and HISS an atom moves by over 0.6 Å, so one straight vibration describes the change only roughly.", "In r²SCAN the carrier moves to other atoms on the way to the valence band, and the curves follow it. Its first orbital might give a lower barrier.", "In r²SCAN a curve has a hump between the minima, so the straight line is a poor path, and its barriers, phonon energies and cross-sections may be far off."]}, "run_times": ["HSE06 relaxation and search for lower electronic states in our DFT code, 4 runs (161 atoms): 34 to 63 s each on one H100.", "HSE06 in our DFT code: both charges' relaxations, the points of both curves, and the searches for lower electronic states (161 atoms): 487 s on one H100.", "HSE06 relaxation of the perfect supercell, and band edges in the primitive cell, in our DFT code (160 atoms): 14 s on one H200.", "HSE06 electron–phonon couplings with the band edges in our DFT code (161 atoms): 142 s on one H100.", "DD-r²SCAN in our DFT code: both charges' relaxations, the points of both curves, and the searches for lower electronic states (161 atoms): 585 s on one H100.", "DD-r²SCAN relaxation of the perfect supercell, and band edges in the primitive cell, in our DFT code (160 atoms): 15 s on one H200.", "HISS in our DFT code: both charges' relaxations, the points of both curves, and the searches for lower electronic states (161 atoms): 582 s on one H100.", "HISS relaxation of the perfect supercell, and band edges in the primitive cell, in our DFT code (160 atoms): 38 s on one H200.", "r²SCAN in our DFT code: both charges' relaxations, the points of both curves, and the searches for lower electronic states (161 atoms): 2,572 s on 32 vCPUs (AMD EPYC 9755).", "r²SCAN relaxation of the perfect supercell, and band edges in the primitive cell, in our DFT code (160 atoms): 17 s on 32 vCPUs (AMD EPYC)."]}